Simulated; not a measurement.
{"formula": "V2Pd2C", "space_group": "R-3m", "property": "phonon-limited electrical resistivity", "method": {"name": "An attempt at harmonic phonons and their coupling to the electrons by linear response in r²SCAN, without spin–orbit coupling, and then at the Boltzmann equation, whose result our own script scales to the converged plasma energy", "program": "dft", "known_error": "In our tests it gave 0.35 to 1.6 times the measured resistivities of 37 compounds, and typically 0.85 times."}, "notes": ["The DFT code relaxed the crystal again in r²SCAN, where its volume is the same. Linear response gave its harmonic phonons and their coupling to the electrons, on a mesh that stands for a supercell 12 Å wide. The electrons' smearing of 0.4 eV, with which the phonons were calculated, can hide a weak charge-density wave. For the sums over the Fermi surface, the phonons and their coupling were interpolated onto a much denser mesh."], "caution": "Some of these results are doubtful; see the notes after them.", "structure": {"cell": {"a": 2.855, "c": 26.259}, "sites": [["V", "6c", 0, 0, 0.3763], ["Pd", "6c", 0, 0, 0.1226], ["C", "3a", 0, 0, 0]], "relaxed_in": "r²SCAN", "starting_structure": "a calculated one, made by putting other elements into a structure from the Materials Project or the Crystallography Open Database and relaxing it with the learned potential PET-OMat"}, "values": {"resistivity_300K_microohm_cm": null}, "ground_state": {"method": "r²SCAN", "program": "dft", "energy_above_hull_meV_per_atom": 33, "magnetic_order": "ferromagnetic", "kind_of_order_is_decided_in_this_method": false}, "notes_on_the_results": {"notes": ["No value is given. The ground state has moments, which a run in PBEsol didn't keep, and this calculation is of the crystal without them.", "The run's numbers follow all the same. They may be far off.", "By the Boltzmann equation, phonons give a perfect crystal 26.3 μΩ cm at 300 K, as the inverse of its mean conductivity. It is 19.4 in the plane of a and b, and 89.2 along c.", "Carriers, in r²SCAN: a plasma energy of 4.76 eV, 1.24 states per eV per atom at the Fermi level, and a root mean square speed of 0.29 × 10⁶ m/s. The plasma energy is a root mean square over directions. It is 5.53 in the plane of a and b, and 2.64 along c. The density of states is averaged over much less than 0.1 eV, and a mean over that range differs from it.", "Scattering: λ = 0.76, and λ_tr = 0.68 with each collision counted by how much it turns the current. Half of λ_tr comes from phonons under 20.7 meV. The lifetime, by Drude's formula, is 8.21 fs.", "In μΩ cm, the resistivity is 1207 λ_tr over the square of the plasma energy in eV, times 0.91 for how fully 300 K excites the phonons, and times 0.81 for the rest: the current favours the states that scatter least, and the bands change within kT of the Fermi level. With only the temperature and the phonons' excitation changed, as in Ziman's formula, it rises by 0.391% per K at 300 K, and falls to 3.22 μΩ cm at 77 K, where that formula errs high. Half of the resistivity at 77 K comes from phonons under 17.1 meV.", "The mean free path, weighted by the current, is 4.13 nm. A square wire 8 nm wide along a, the best of three directions at right angles, would have 25.9 μΩ cm, if its walls scatter every electron diffusely. Wires in other directions may differ: in our two tests on cubic metals, they gave up to 7% more in NiAl, and about twice as much in ReO₃.", "By Drude's formula, the resistivity is scaled from the plasma energy on the Fermi surface's mesh to the converged one. The mean free path isn't scaled, and its change with the mesh isn't given. With an eighth of the points on the mesh for the Fermi surface, the resistivity comes out within 1%, and the wire's differs by under 1%. The density of states on the mesh for the Fermi surface is 7% above the converged one, so λ is probably about as much too high. The figure that is given for the states at the Fermi level is the converged one, and not the mesh's. There were 2 runs, in which the phonons' mesh, the k-points and the Fermi surface's mesh stood for supercells of the following widths. At 12, 36 and 96 Å, the Fermi surface wasn't well resolved, and λ was 0.76. The run at 12, 36 and 144 Å gave this result. The phonons' own mesh wasn't refined. The phonons were calculated directly at none of the wavevectors that would double the primitive cell, so an instability there could be missed.", "The Fermi level lies on a narrow peak, where the density of states is 37% above its mean over about 0.2 eV either way. The smeared phonons don't feel that peak, and scattering would wash it out, so λ may be too high. Spin fluctuations are left out, and if they are strong here they would add to the resistivity.", "The remaining notes are on the crystal's structure and ground state.", "The magnetic order is undecided, since the lowest states are too close to rank with confidence. DFT often gives a metal weak moments that the real one lacks, so this one's may not be real."]}, "run_times": {"this_property": ["r²SCAN single point, 2 runs (5 atoms): 4 s (169 k-points) and 8 s (1,568 k-points) on 4 vCPUs (Intel Xeon).", "r²SCAN relaxation (5 atoms, 675 k-points, 6 steps): 17 s on 4 vCPUs (Intel Xeon).", "r²SCAN relaxation (5 atoms, 1,568 k-points, 4 steps): 8 s on 16 vCPUs (Intel Xeon).", "r²SCAN DFPT electron–phonon coupling with its ground state, Boltzmann resistivity and Eliashberg equations, 2 runs (5 atoms, 675 k-points, 25-point q-mesh): 20 min (12,800-point fine k- and q-mesh) and 36 min (43,200-point fine k- and q-mesh) on 60 vCPUs (Intel Xeon).", "Together these used 56 vCPU-hours."]}}